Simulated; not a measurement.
{"formula": "SrRhPtGe2", "space_group": "P4/nmm", "property": "relaxed structure and formation energy", "method": {"name": "r²SCAN", "program": "dft", "known_error": "On alloys and other crystals with few anions or none in our tests, it missed measured formation enthalpies by 0.05 eV per atom and volumes by 1.5% on average. Its competing phases and elements may have used any of our builds. Put on one zero, their energies agreed within 0.13 meV per atom in nine of ten, but about one magnetic run in fifty ended in another state."}, "notes": ["A learned potential took the relaxation's first steps, and DFT finished it. No distortion of lower symmetry was looked for, except any that an order of spins or orbitals brings, so the crystal may be unstable against one.", "The values with spin–orbit coupling rest on a further run, with no atom moved. All the others leave it out.", "The hull is built from a list of measured and predicted phases of these elements, in the same method. Most of those were relaxed by a learned potential and then loosely by DFT, which in a few left the potential's cell as it was.", "In our tests the cohesive energies of 22 transition metals missed by 0.4 eV per atom on average, and a compound carries its elements' errors in proportion.", "The states at the Fermi level are averaged over about 0.1 eV.", "A label such as Ge1 counts that element's sites, in the structure's order.", "The formation energy is relative to fcc Sr (ferromagnetic in r²SCAN, unlike the real metal; the moments lower that metal by about 8 meV per Sr atom), fcc Rh, fcc Pt and diamond Ge.", "Our list of phases has no other structure of this formula, so none was compared."], "structure": {"origin_choice": 2, "cell": {"a": 4.315, "c": 10.29}, "sites": [["Sr", "2c", 0.25, 0.25, 0.2516], ["Rh", "2a", 0.75, 0.25, 0], ["Pt", "2c", 0.25, 0.25, 0.6276], ["Ge", "2b", 0.75, 0.25, 0.5], ["Ge", "2c", 0.25, 0.25, 0.8791]], "relaxed_in": "r²SCAN", "before_relaxation": {"source": "a guess, made by putting other elements into another crystal's structure, and relaxing or resizing it with learned potentials", "space_group": "P4/nmm", "origin_choice": 2, "cell": {"a": 4.328, "c": 10.289}, "sites": [["Sr", "2c", 0.25, 0.25, 0.252], ["Rh", "2a", 0.75, 0.25, 0], ["Pt", "2c", 0.25, 0.25, 0.6289], ["Ge", "2b", 0.75, 0.25, 0.5], ["Ge", "2c", 0.25, 0.25, 0.8795]]}}, "values": {"formation_energy_eV_per_atom": -0.847, "energy_above_hull_meV_per_atom": 6, "cohesive_energy_eV_per_atom": 4.98, "band_gap_eV": 0.0, "states_at_fermi_level_per_eV_per_atom": 0.39, "unenhanced_sommerfeld_coefficient_mJ_per_K2_per_mol_of_atoms": 0.93, "density_g_per_cm3": 9.2, "volume_Å3_per_atom": 19.16, "magnetic_order": "none", "formation_energy_with_spin_orbit_eV_per_atom": -0.838, "band_gap_with_spin_orbit_eV": 0.0, "states_at_fermi_level_with_spin_orbit_per_eV_per_atom": 0.4, "dimensions_of_bonding": 3, "is_polar": false, "nearest_neighbours_Å": {"Rh–Ge": 2.49, "Pt–Ge": 2.53, "Sr–Pt": 3.29}, "neighbours": {"Sr": "4 Pt at 3.29 Å, 8 Ge (4 at 3.33 and 4 at 3.35 Å) and 4 Rh at 3.37 Å [1 more Ge at 3.83 Å]", "Rh": "4 Ge at 2.49 Å, 4 Rh at 3.05 Å and 4 Sr at 3.37 Å", "Pt": "5 Ge (4 at 2.53 and 1 at 2.59 Å) and 4 Sr at 3.29 Å", "Ge1": "4 Pt at 2.53 Å, 4 Ge at 3.05 Å and 4 Sr at 3.35 Å", "Ge2": "4 Rh at 2.49 Å, 1 Pt at 2.59 Å and 4 Sr at 3.33 Å [1 more Sr at 3.83 Å]"}, "lowest_mixture_of_other_formulas": [{"formula": "SrPt2Ge2", "space_group": "P2_1/c", "share_of_atoms": 0.5, "formation_energy_eV_per_atom": -0.858, "structure_is_by_analogy": true}, {"formula": "SrRh2Ge2", "space_group": "I4/mmm", "share_of_atoms": 0.5, "formation_energy_eV_per_atom": -0.85, "structure_is_from": "the Materials Project"}], "energy_above_that_mixture_meV_per_atom": 6}, "notes_on_the_results": {"notes": ["The relaxed crystal is itself among the listed phases, one built by analogy with a form of SrRhPtSn₂.", "No lower state came from starting with parallel or opposed spins."]}, "run_times": {"relaxation_and_ground_state": ["The learned potential PET-MAD, first guess at the structure, which DFT may not use (10 atoms): 13 s on 4 vCPUs (AMD EPYC).", "r²SCAN single point, 9 runs (10 atoms): from 9 s (200 k-points, light settings) to 25 s (486 k-points) on 4 vCPUs (AMD EPYC), summing to 2.4 min.", "r²SCAN single point, 3 runs (20 atoms, spin-polarised, light settings): from 16 s (98 k-points) to 17 s (96 k-points) on 16 vCPUs (AMD EPYC), summing to 49 s.", "r²SCAN relaxation (10 atoms, 196 k-points, 5 steps): 19 s on 4 vCPUs (AMD EPYC).", "r²SCAN single point with band energies (10 atoms, 256 k-points, bands at 126 k-points): 12 s on 16 vCPUs (AMD EPYC).", "r²SCAN single point with density of states (10 atoms, 147 k-points, 1,176-point k-mesh for the density of states): 9 s on 16 vCPUs (AMD EPYC).", "r²SCAN+SOC single point with density of states (10 atoms, 147 k-points, 1,176-point k-mesh for the density of states): 41 s on 16 vCPUs (AMD EPYC).", "Together these used 41 vCPU-minutes."]}}